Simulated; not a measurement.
{"formula": "Zr2AgGa2", "space_group": "C2/m", "property": "plasma frequency and Fermi velocity", "method": {"name": "r²SCAN", "program": "The DFT code and BoltzTraP2 26.3.1", "known_error": "In our tests on 28 metals, its plasma frequencies missed the measured ones by 13% in the median and were mostly too high, most of all in the magnets Fe and FeSn, at 1.7 and 2.6 times the measured."}, "notes": ["BoltzTraP2 interpolated the bands from 326 irreducible k-points. The sums over the Fermi surface are at 300 K, without spin–orbit coupling. The plasma frequency is Drude's, unscreened. All electrons are taken to have one mean free path λ, which isn't calculated. Correlations that make electrons heavier are left out."], "values": {"plasma_frequency_eV": 2.91, "rms_fermi_velocity_1e5_m_per_s": 3.84, "resistivity_times_mean_free_path_1e-16_ohm_m2": 23.4, "lowest_plasma_frequency_eV": 2.65, "highest_plasma_frequency_eV": 3.33, "resistivity_times_mean_free_path_along_best_axis_1e-16_ohm_m2": 17.2, "resistivity_times_mean_free_path_along_worst_axis_1e-16_ohm_m2": 30.4}, "structure": {"cell": {"a": 10.451, "b": 4.134, "c": 9.774, "beta": 117.29}, "sites": [["Zr", "4i", 0.0081, 0, 0.1854], ["Zr", "4i", 0.1837, 0, 0.5948], ["Ag", "4i", 0.2828, 0, 0.1458], ["Ga", "4i", 0.3689, 0, 0.9281], ["Ga", "4i", 0.4693, 0, 0.6122]], "relaxed_in": "r²SCAN", "starting_structure": "a calculated one from the Alexandria database"}, "ground_state": {"method": "r²SCAN", "program": "dft", "energy_above_hull_meV_per_atom": 96, "magnetic_order": "none"}, "notes_on_the_results": {"notes": ["The plasma frequency is 3.33 eV at 11° from [10−1], 2.72 at 6° from [101] and 2.65 along b, with a root mean square of 2.91. On their own k-mesh, these sums have 0.41 states per eV and atom at the Fermi level.", "The resistivity times λ is 17.2 × 10⁻¹⁶ Ω m² at 15° from c, 26.6 at 15° from the normal to the bc plane and 30.4 along b, with a harmonic mean of 23.4."]}, "run_times": {"this_property": ["r²SCAN single point with band energies, 3 runs (10 atoms, 288 k-points): from 13 s (bands at 326 k-points) to 54 s (bands at 320 k-points) on 16 vCPUs, summing to 85 s.", "BoltzTraP2, band interpolation and Boltzmann transport, 2 runs (10 atoms, 7 bands): 4 s (134 irreducible k-points) and 4 s (326 irreducible k-points) on 4 vCPUs (AMD EPYC).", "Together these used 23 vCPU-minutes."]}}